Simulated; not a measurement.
{"material": "amorphous Sn₇₆Zn₁₄In₁₀ oxide", "nominal_atomic_percent": {"In": 3.56, "O": 64.41, "Sn": 27.05, "Zn": 4.98}, "how_its_cells_were_made": "The learned potential PET-MAD-S 1.6 cooled 6 melts of about 101 atoms (starting temperature 3400 to 3800 K) at 74 to 84 K/ps, with its pressure corrected to DFT's, to 45% of their starting temperature, and then to 300 K in a few ps. VASP, in r²SCAN+rVV10 without spin, then relaxed each glass's atoms and volume at 0 K. Springs kept the hot anions from pairing. So fast a quench leaves more disorder than a real glass has, and the composition may really crystallise or unmix.", "cell": "Number 1 of 6. One cell's values scatter about the glass's.", "atoms_in_the_cell": {"In": 4, "O": 65, "Sn": 27, "Zn": 5}, "structure": {"method": "A learned potential's quench, last relaxed in r²SCAN+rVV10 by our DFT code.", "cubic_cell_side_angstrom": 10.879, "positions_angstrom": {"In": [[6.11, 6.93, 9.92], [2.63, 0.73, 4.93], [5.02, 2.86, 5.44], [3.8, 5.76, 7.11]], "O": [[4.85, 3.89, 7.25], [5.91, 0.56, 4.82], [2.93, 6.29, 0.54], [3.72, 3.6, 1.33], [9.74, 4.01, 7.8], [3.57, 2.33, 9.53], [6.51, 2.38, 9.44], [9.95, 9.76, 7.65], [1.08, 3.98, 10.32], [8.68, 1.72, 3.83], [3.08, 8.95, 1.67], [9.27, 0.42, 1.25], [9.97, 3.28, 2.08], [2.28, 7.25, 4.05], [4.4, 0.45, 0.72], [9.61, 5.84, 1.72], [7.09, 4.84, 1.84], [4.89, 7.45, 2.94], [2.92, 2.92, 4.59], [7.69, 5.15, 6.92], [2.98, 7.62, 6.48], [1.37, 1.84, 1.82], [10.68, 3.66, 5.0], [9.3, 2.96, 10.3], [1.83, 5.25, 6.36], [1.2, 3.02, 7.66], [10.73, 6.52, 7.33], [7.65, 5.38, 9.55], [1.5, 10.88, 7.05], [7.8, 7.99, 9.03], [9.59, 1.53, 6.56], [2.02, 10.13, 10.52], [8.83, 0.89, 9.08], [4.97, 5.99, 5.27], [8.41, 4.61, 4.2], [3.64, 9.81, 5.15], [4.61, 8.32, 10.45], [6.83, 10.68, 10.21], [6.74, 2.1, 1.35], [10.51, 6.55, 4.46], [0.59, 0.94, 4.5], [4.43, 10.48, 8.44], [7.06, 10.66, 7.14], [1.28, 4.95, 2.58], [5.13, 4.84, 10.2], [0.23, 8.83, 5.31], [5.62, 2.85, 3.45], [1.56, 8.18, 8.85], [9.08, 8.33, 2.57], [3.95, 1.32, 6.5], [5.66, 6.41, 7.93], [5.69, 8.53, 5.92], [8.97, 10.15, 4.93], [2.7, 5.45, 8.89], [8.44, 7.63, 6.52], [7.5, 7.17, 4.17], [0.57, 10.32, 2.31], [6.79, 7.66, 0.9], [3.51, 0.68, 3.04], [10.3, 5.84, 9.71], [0.76, 7.81, 0.96], [9.9, 9.4, 10.15], [7.18, 2.64, 6.11], [0.73, 1.04, 9.35], [6.28, 10.11, 2.4]], "Sn": [[3.15, 4.19, 10.41], [10.17, 9.28, 1.2], [10.44, 1.32, 2.7], [7.79, 0.81, 5.47], [8.01, 1.42, 10.83], [8.89, 3.69, 5.95], [1.15, 7.11, 5.81], [1.97, 6.81, 2.19], [6.66, 6.75, 6.07], [6.3, 4.22, 8.58], [10.25, 2.18, 8.52], [10.2, 4.46, 0.34], [5.05, 10.39, 6.53], [10.69, 10.7, 5.99], [5.47, 0.99, 2.63], [8.91, 6.43, 8.27], [10.3, 4.83, 3.43], [0.67, 9.96, 8.93], [2.58, 8.14, 10.53], [4.12, 7.89, 4.73], [7.75, 6.63, 2.27], [0.82, 5.0, 8.32], [5.15, 8.79, 1.51], [9.23, 8.16, 4.67], [2.4, 0.1, 1.44], [8.18, 9.91, 8.72], [5.06, 0.92, 9.75]], "Zn": [[2.47, 3.23, 2.72], [1.53, 3.43, 5.76], [5.55, 4.01, 1.26], [7.59, 3.24, 2.99], [2.5, 1.53, 8.09]]}}, "density": {"method": "The volume that VASP's r²SCAN+rVV10 gave after the learned potential's quench.", "known_error": "It was 4% from the measured density (root mean square) in 45 oxide glasses and dense films.", "g_per_cm3": 6.49}, "thermal_conductivity": {"method": "Calculated by the harmonic theory of Allen and Feldman, in r²SCAN+rVV10 without spin, by our plane-wave PAW DFT code. That relaxed the cell's atoms again at its volume, to 0.003 eV/Å, and found its force constants by perturbation theory, at 500 eV and Γ. They were interpolated to 4×4×4 wavevectors, with the long-ranged forces of the Born charges. A mode's diffusivity sums its couplings to the others by the heat flux, and we gave that sum's delta function a Gaussian's standard deviation of 1.1 meV, which is four spacings of the lower half of the modes. The modes have Bose–Einstein statistics, and the structure is frozen at every temperature. Anharmonicity, the long free paths of sound waves, any electrons' heat and a film's interfaces are left out.", "known_error": "It usually reads low, and it failed its check on films. For about 55 bulk oxide glasses at room temperature, it gave a median 0.8 of the measured value, and 0.65 to 1.1 for eight in ten. About a quarter of those were measured as diffusivities, which we multiplied by our own heat capacities. For 19 oxide and nitride films the median was 0.8 too, but that range was 0.5 to 1.6, and it predicted the changes between one laboratory's films no better than assuming none. In–Zn and In–Ga–Zn oxides read 0.45 to 0.75, and no oxide of Hf or Zr could be checked. Other temperatures are nearly unchecked, and the cold values can be much lower still, as Si₃N₄'s was at 100 K.", "at_300_k_w_per_m_k": 0.805, "along_x_y_and_z_at_300_k_w_per_m_k": [0.877, 0.735, 0.804], "by_temperature_w_per_m_k": {"100 K": 0.441, "150 K": 0.585, "200 K": 0.685, "250 K": 0.756, "300 K": 0.805, "400 K": 0.866, "500 K": 0.899, "600 K": 0.919}}, "dielectric_response": {"method": "Perturbation theory in r²SCAN+rVV10 by our DFT code, on a shifted 2×2×2 mesh, with the ions' part from the harmonic modes at Γ. One soft mode can dominate that part in a cell.", "known_error": "These weren't themselves checked against measurements. In 356 oxide cells both constants were a median 2% above those of a method in VASP, whose static constant erred by about 25% against measured oxides. That one was 1.6 to 1.8 times too high for five of nine films with much La or Zr, and only 0.4 to 0.6 of the four highest measured constants, those of Nb₂O₅, SrTa₂O₆, LaLuO₃ and a bismuth borate.", "electronic_dielectric_constant": 4.26, "static_dielectric_constant": 16.2, "mean_born_charges_e": {"In": 3.34, "O": -2.06, "Sn": 4.06, "Zn": 2.21}}, "run_times": ["r²SCAN+rVV10 relaxation, perturbation theory with a field and Allen–Feldman sums in our DFT code (101 atoms): 690 s on 16 vCPUs (AMD EPYC)."]}